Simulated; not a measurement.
{"formula": "Cs2GeCl6", "space_group": "Fm-3m", "property": "point defect", "of": {"defect": "Ge vacancy"}, "method": {"name": "r²SCAN+rVV10 supercell at one k-point, searched from several starting structures in PBEsol, corrected for its size, and set against HSE06's band edges", "program": "VASP 6.6.1, with our DFT code for the band edges and the permittivity, and pydefect 0.10.1 for the correction", "known_error": "This sort of defect wasn't checked systematically, but donors' levels deeper than 0.1 eV were 0.4 eV from measured ones on average, and anion vacancies' 0.6 eV, and localised holes were up to 0.8 eV too deep; formation energies were 0.5 eV off for Schottky and Frenkel pairs, nearly all in halides, and a like calculation of neutral oxygen vacancies was 0.8 eV off."}, "notes": ["Charges from +2 to −4 were calculated, in a supercell of 54 atoms whose images lie 12.4 Å apart. There, at one mean-value k-point, away from Γ, VASP relaxed 39 defect structures with PBEsol, and then, with r²SCAN+rVV10, the best at each charge that the defect held. A relaxation stops, often at its first step in the second functional, once it is predicted to gain under 4 meV more in the first or 8 meV in the second, and that gain is counted. One that runs out of steps may have up to 50 meV left. The size correction (after Kumagai and Oba) uses a static permittivity of 5.0.", "At a charge of −2 or above, the vacancy's holes can bond the anions around it in many ways. So further starting structures brought those anions together, or moved one towards the empty site. The most promising new structures, if any, were also relaxed in r²SCAN+rVV10, and count where it finds them clearly lower. A still lower one isn't ruled out.", "Cl₂ is taken as no richer than at 1000 K and 1 bar, and all else is at 0 K.", "The remaining notes are on the crystal's structure and ground state.", "The gap of a halide in r²SCAN+rVV10 is typically 25 to 35% too narrow, by our tests."], "caution": "Some of these results are doubtful; see the notes after them.", "values": {"host_band_gap_eV": 3.46, "stable_charges": [2, 1, 0, -1, -2], "transition_levels": [{"charges": "+2/+1", "above_valence_band_eV": 0.77, "below_conduction_band_eV": 2.69}, {"charges": "+1/0", "above_valence_band_eV": 0.93, "below_conduction_band_eV": 2.54}, {"charges": "0/-1", "above_valence_band_eV": null, "below_conduction_band_eV": null}, {"charges": "-1/-2", "above_valence_band_eV": 3.03, "below_conduction_band_eV": 0.44, "kind": "hole localised at the defect"}], "formation_energy_with_fermi_level_at_valence_band_top_eV": {"+2": 3.44, "+1": 4.21, "0": 5.14, "-1": 7.1, "-2": 10.13, "-3": 14.57}, "formation_energy_with_fermi_level_in_mid_gap_eV": 5.14, "growth_for_these_energies": {"favours_the_defect": "most", "chemical_potentials_from_elements_at_0_K_eV": {"Ge": -1.53}, "in_equilibrium_with": ["Cl₂ gas at 1000 K and 1 bar", "solid CsCl from the Materials Project"]}, "opposite_growth": {"chemical_potentials_from_elements_at_0_K_eV": {"Ge": -0.37}, "in_equilibrium_with": ["solid Cs₃Ge₂Cl₉ (structure by analogy)"], "adds_to_formation_energy_eV": 1.16}, "unpaired_electrons": {"+2": 0, "+1": 1, "0": 0, "-1": 1, "-2": 0}, "capture_of_a_carrier": {"charge_before": 1, "captures": "electron", "zero_phonon_line_eV": 2.53, "relaxation_energy_eV": 1.38, "mean_phonon_energy_meV": null, "huang_rhys_factor": null, "classical_barrier_to_nonradiative_capture_eV": null, "emission_peak_if_radiative_eV": 1.16, "emission_width_at_300_K_eV": 0.65}}, "structure": {"cell": {"a": 10.147}, "sites": [["Cs", "8c", 0.25, 0.25, 0.25], ["Ge", "4a", 0, 0, 0], ["Cl", "24e", 0.2281, 0, 0]], "relaxed_in": "r²SCAN+rVV10", "starting_structure": "a measured one from the Crystallography Open Database"}, "ground_state": {"method": "r²SCAN+rVV10", "program": "our DFT code", "energy_above_hull_meV_per_atom": 0, "magnetic_order": "none"}, "notes_on_the_results": {"notes": ["Aligned by the mean electrostatic potential, HSE06's valence-band top lies 0.61 eV below r²SCAN+rVV10's, and its conduction-band bottom 0.34 eV above r²SCAN+rVV10's, whose gap is 2.52 eV with the supercell's settings. Unless it is said below, a deep level stays put while those edges move, so its depth changes by that edge's shift.", "The level (0/−1) isn't settled, since if the localised hole comes out too deep, it comes out too near the valence band. The crossing (0/−2) doesn't depend on that, and lies 2.49 eV above the valence-band top. At the level (−1/−2) the hole is localised on a single Cl (one with 4 Cs neighbours). Its energy is taken from the orbital that it empties, in the distorted cell with that orbital filled, since r²SCAN would spread it out, and moves with the valence-band top from r²SCAN to HSE06.", "At a charge of −2, one Cl atom nearby moves 1.8 Å, into the empty site, and then has 2 Cl at 2.29 to 2.32 Å, while 2 other Cl atoms move 1.0 Å away from the site. At a charge of 0, one Cl atom nearby moves 2.0 Å, into the empty site, and then has 4 Cl at 2.30 Å. At a charge of +1, with one unpaired electron and 94% of the atoms' spin on two Cl, one Cl atom nearby moves 1.7 Å towards the site, and then has 3 Cl at 2.29 to 2.64 Å, while one other Cl atom moves 1.3 Å, and 5 atoms have between them formed 3 Cl–Cl bonds of 1.99 to 2.30 Å. At a charge of +2, one Cl atom nearby moves 1.7 Å towards the site, and then has 3 Cl at 2.30 to 2.73 Å, while 2 other Cl atoms move 0.9 to 1.1 Å, and 7 atoms have between them formed 4 Cl–Cl bonds of 1.99 to 2.31 Å. At a charge of −1 the defect has the localised hole. 71% of its orbital is on one Cl, with 23% on another Cl nearby. The first Cl's 4 bonds to Cs, of 3.36 to 3.41 Å, lengthen by between 0.10 and 0.13 Å. The Cl moves 0.51 Å relative to those neighbours.", "At a charge of +1 the defect can capture an electron from the conduction-band bottom, which frees 2.53 eV. The atoms then rearrange, by 23.2 amu^½ Å in mass-weighted distance, and give 1.38 eV to phonons, so the emission peaks at 1.16 eV. Of that relaxation, 0.23 eV is the correction for the cell's size, mostly for the ions' polarisation beyond it. The motion and its forces are only those within the cell. An atom moves by 1.5 Å or more, so that distance is too long if a like site lies nearer. By the forces that set off that motion, the phonons' mean energy is 23 meV, and so the Huang–Rhys factor is 60. That makes the band 0.42 eV wide at half its height in the cold, and 0.65 eV at 300 K. The two states' parabolas cross 0.24 eV up, which is the classical barrier to capture without light. Any error in HSE06's gap passes into these energies. One pair of parabolas doesn't describe so long a move, so the phonons' energy, the Huang–Rhys factor and the barrier can't be trusted. The electron is taken from its band's edge, though by this method it first traps itself in this crystal, by 0.39 eV, which would lower the zero-phonon line by as much. In our tests in GaN, this method's emission peaks were 0.15 to 0.9 eV too low.", "By this method a hole also traps itself in the perfect crystal, by 0.66 eV, so no more than the rest of its depth binds it to the defect.", "These numbers aren't settled, and are only for information. Counted from the valence-band top, the runs put the level (0/−1) at 1.96 eV.", "With the Fermi level at the valence-band top, the formation energy is 18.34 eV at a charge of −4. By these runs that charge is never stable, and in a larger cell the defect may not keep it.", "The size correction reaches 3.4 eV, so the energy at a charge of −3 is less sure. By this method, the last hole at a charge of +2 is bound hardly more deeply, if at all, than one that traps itself in the perfect crystal, which gains 0.66 eV with its self-interaction avoided. So it may belong or pass to the host, and that charge may not be stable. By this method, the last electron at a charge of −2 is bound hardly more deeply, if at all, than one that traps itself in the perfect crystal, which gains 0.39 eV with its self-interaction avoided. So it may belong or pass to the host, and that charge may not be stable. The charge +1 is stable by only 0.08 eV, which is within this method's error, so it may not be stable at all. At a charge of 0 it has in effect become Cl on Ge's site beside a vacancy of Cl. No barrier to that change was calculated, so a plain vacancy may persist, with other levels. Only the nearest neighbours are listed, so longer bonds may be left out. HSE06 often makes so wide a gap too narrow, by a few tenths of an eV or, in the widest, by over 2 eV, so levels may lie further from one edge or both than is given, and one just inside the true gap may be missed. The edges' error also passes into the formation energies of charged states, and of those with a shallow or localised carrier."]}, "run_times": {"this_property": ["Our DFT code, r²SCAN single point, 2 runs (9 atoms): 6 s (4×4×4 k-mesh) and 7 s (6×6×6 k-mesh) on 4 vCPUs (AMD EPYC).", "Our DFT code, r²SCAN single point with band energies, 2 runs (9 atoms, 4×4×4 k-mesh): 6 s (bands at 20 k-points) and 6 s (bands at 2 k-points) on 4 vCPUs (AMD EPYC).", "Our DFT code, HSE06 single point (9 atoms, 4×4×4 k-mesh): 11 s on 16 vCPUs (AMD EPYC).", "Our DFT code, r²SCAN single point with band energies (9 atoms, 4×4×4 k-mesh, bands at 4 k-points): 7 s on 4 vCPUs (Intel Xeon).", "Our DFT code, r²SCAN DFPT Γ-point phonons, permittivity and Born charges with their ground state (9 atoms, 4×4×4 k-mesh, further k-points of its own for the field's response): 11 s on 16 vCPUs (AMD EPYC).", "pydefect, finite-size charge corrections, 49 runs: 1 to 3 s each on 4 vCPUs, summing to 1.7 min.", "Its runs, timed or not, include those on the perfect crystal, and any on an element, but not those behind its hull of competing phases."]}}